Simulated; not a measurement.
{"formula": "Sc2Pd3Sn2", "space_group": "R3m", "property": "relaxed structure and formation energy", "method": {"name": "r²SCAN", "program": "dft", "known_error": "On alloys and other crystals with few anions or none in our tests, it missed measured formation enthalpies by 0.05 eV per atom and volumes by 1.5% on average. Its competing phases and elements may have used any of our builds. Put on one zero, their energies agreed within 0.13 meV per atom in nine of ten, but about one magnetic run in fifty ended in another state."}, "notes": ["A learned potential took the relaxation's first steps, and DFT finished it. No distortion of lower symmetry was looked for, except any that an order of spins or orbitals brings, so the crystal may be unstable against one.", "The values with spin–orbit coupling rest on a further run, with no atom moved. All the others leave it out.", "The hull is built from a list of measured and predicted phases of these elements, in the same method. Most of those were relaxed by a learned potential and then loosely by DFT, which in a few left the potential's cell as it was.", "In our tests the cohesive energies of 22 transition metals missed by 0.4 eV per atom on average, and a compound carries its elements' errors in proportion.", "The states at the Fermi level are averaged over about 0.1 eV.", "A label such as Sc1 counts that element's sites, in the structure's order.", "The formation energy is relative to hcp Sc (ferromagnetic in r²SCAN, unlike the real metal; the moments lower that metal by about 40 meV per Sc atom), fcc Pd (ferromagnetic in r²SCAN, unlike the real metal; the moments lower that metal by about 10 meV per Pd atom) and grey Sn.", "Our list of phases has no other structure of this formula, so none was compared.", "r²SCAN puts grey tin, the reference for Sn, about 0.1 eV per atom too far below white tin, the metal (against the real difference in Mehl et al., arXiv:2010.07168). So a metal's formation energy can be about 0.1 eV too high for each Sn atom, as our fit to measured intermetallics also finds, with a wide scatter. That changes its energy above the hull only where elemental Sn is a competing phase."], "values": {"formation_energy_eV_per_atom": -0.884, "energy_above_hull_meV_per_atom": 0, "cohesive_energy_eV_per_atom": 4.72, "band_gap_eV": 0.0, "states_at_fermi_level_per_eV_per_atom": 0.67, "unenhanced_sommerfeld_coefficient_mJ_per_K2_per_mol_of_atoms": 1.58, "density_g_per_cm3": 8.0, "volume_Å3_per_atom": 19.18, "magnetic_order": "none", "formation_energy_with_spin_orbit_eV_per_atom": -0.881, "band_gap_with_spin_orbit_eV": 0.0, "states_at_fermi_level_with_spin_orbit_per_eV_per_atom": 0.67, "dimensions_of_bonding": 3, "is_polar": true, "nearest_neighbours_Å": {"Sc–Pd": 2.71, "Pd–Sn": 2.76}, "neighbours": {"Sc1": "5 Pd (1 at 2.71, 3 at 2.83 and 1 at 2.85 Å) and 6 Sn (3 at 3.15 and 3 at 3.24 Å)", "Sc2": "7 Pd (3 at 2.76, 3 at 2.84 and 1 at 2.88 Å) and 6 Sn (3 at 3.19 and 3 at 3.32 Å)", "Pd1": "4 Sc (1 at 2.71 and 3 at 2.76 Å), 4 Sn (3 at 2.81 and 1 at 2.83 Å) and 3 Pd at 3.23 Å", "Pd2": "4 Sn (1 at 2.76 and 3 at 2.77 Å), 4 Sc (3 at 2.83 and 1 at 2.88 Å) and 3 Pd at 3.20 Å", "Pd3": "4 Sn (3 at 2.81 and 1 at 2.85 Å), 4 Sc (3 at 2.84 and 1 at 2.85 Å) and 6 Pd (3 at 3.20 and 3 at 3.23 Å)", "Sn1": "7 Pd (3 at 2.77, 3 at 2.81 and 1 at 2.83 Å) and 6 Sc (3 at 3.24 and 3 at 3.32 Å)", "Sn2": "5 Pd (1 at 2.76, 3 at 2.81 and 1 at 2.85 Å) and 6 Sc (3 at 3.15 and 3 at 3.19 Å)"}, "lowest_mixture_of_other_formulas": [{"formula": "ScPd2Sn", "space_group": "Fm-3m", "share_of_atoms": 0.571, "formation_energy_eV_per_atom": -0.888, "structure_is_from": "the Materials Project"}, {"formula": "ScPdSn", "space_group": "P-62c", "share_of_atoms": 0.429, "formation_energy_eV_per_atom": -0.879, "structure_is_from": "the Materials Project"}], "energy_above_that_mixture_meV_per_atom": 0}, "structure": {"cell": {"a": 4.567, "c": 22.297}, "sites": [["Sc", "3a", 0, 0, 0], ["Sc", "3a", 0, 0, 0.4914], ["Pd", "3a", 0, 0, 0.1218], ["Pd", "3a", 0, 0, 0.6206], ["Pd", "3a", 0, 0, 0.8723], ["Sn", "3a", 0, 0, 0.2488], ["Sn", "3a", 0, 0, 0.7443]], "relaxed_in": "r²SCAN", "before_relaxation": {"source": "a guess, made by putting other elements into another crystal's structure, and relaxing or resizing it with learned potentials", "space_group": "R3m", "cell": {"a": 4.571, "c": 22.224}, "sites": [["Sc", "3a", 0, 0, 0], ["Sc", "3a", 0, 0, 0.4902], ["Pd", "3a", 0, 0, 0.1228], ["Pd", "3a", 0, 0, 0.619], ["Pd", "3a", 0, 0, 0.8718], ["Sn", "3a", 0, 0, 0.2493], ["Sn", "3a", 0, 0, 0.7435]]}}, "notes_on_the_results": {"notes": ["The relaxed crystal is itself among the listed phases, one built by analogy with a form of Mg₂Pd₃Sn₂.", "No lower state came from starting with parallel or opposed spins."]}, "run_times": {"relaxation_and_ground_state": ["The learned potential PET-MAD, first guess at the structure, which DFT may not use (7 atoms): 16 s on 4 vCPUs (AMD EPYC).", "r²SCAN single point, 7 runs: from 10 s (7 atoms, 256 k-points, light settings) to 22 s (14 atoms, 128 k-points, spin-polarised, light settings) on 4 vCPUs (AMD EPYC), summing to 1.7 min.", "r²SCAN single point, 2 runs (14 atoms, 128 k-points, spin-polarised, light settings): 18 to 24 s each on 16 vCPUs (AMD EPYC).", "r²SCAN relaxation (7 atoms, 256 k-points, 4 steps): 20 s on 4 vCPUs (AMD EPYC).", "r²SCAN single point with band energies (7 atoms, 392 k-points, bands at 180 k-points): 21 s on 4 vCPUs (AMD EPYC).", "r²SCAN single point with density of states (7 atoms, 196 k-points, 1,568-point k-mesh for the density of states): 23 s on 4 vCPUs (AMD EPYC).", "r²SCAN+SOC single point with density of states (7 atoms, 196 k-points, 1,568-point k-mesh for the density of states): 28 s on 16 vCPUs (AMD EPYC).", "Together these used 31 vCPU-minutes."]}}